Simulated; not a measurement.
{"formula": "PrB2C2", "space_group": "P4/mbm", "property": "Bader charges", "method": {"name": "r²SCAN, with Bader's analysis of the density", "program": "our DFT code", "known_error": "In our tests on ten compounds of lanthanides with 4f in the core, our DFT code's charge on the lanthanide was 0.03 to 0.08 e higher than VASP's, and no other element's differed by more."}, "notes": ["A Bader charge is not an oxidation state: in a salt it's usually smaller, and in an alloy it also counts how the atoms share the space.", "Our own script averages the atoms' charges, and gives any maximum of the density on a bond between two like atoms of a non-metal or metalloid to those atoms.", "Electrons between the atoms, as in an electride, count as an atom's unless the density has a maximum there.", "The remaining notes are on the crystal's structure and ground state.", "Pr is calculated as trivalent, with its 4f electrons held in the core, so their moment and levels are left out. Its PAW file is pslibrary's, regenerated with an added f projector that was set by agreement with VASP."], "values": {"mean_charges_e": {"Pr": 1.72, "B": 1.72, "C": -2.58}, "mean_basin_volumes_Å3": {"Pr": 18.6, "B": 3.8, "C": 15.2}}, "structure": {"cell": {"a": 5.39, "c": 3.897}, "sites": [["Pr", "2a", 0, 0, 0], ["B", "4h", 0.138, 0.638, 0.5], ["C", "4h", 0.3393, 0.8393, 0.5]], "relaxed_in": "r²SCAN", "starting_structure": "a measured one from the Crystallography Open Database"}, "ground_state": {"method": "r²SCAN", "program": "our DFT code", "energy_above_hull_meV_per_atom": 0, "magnetic_order_without_4f_moments": "none"}, "run_times": {"this_property": ["Our DFT code, r²SCAN single point with Bader charges (10 atoms, 784 k-points): 29 s on 4 vCPUs (AMD EPYC)."]}}